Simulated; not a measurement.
{"formula": "Ba2PrWO6", "space_group": "C2/m", "property": "band gap", "method": {"name": "HSE06, without phonons or spin–orbit coupling", "program": "our DFT code", "known_error": "In our one test on a magnet of a 4d or 5d metal HSE06's gap was about 2 eV wider than the measured one, and in 44 magnetic insulators of 3d metals it missed by 0.7 eV on average."}, "notes": ["Whether the gap is direct is judged in the zone of the magnetic cell, which is twice as large as the crystal's primitive cell and folds its bands.", "Real 4f levels can lie within the gap, and absorb light below it.", "Spin–orbit coupling, which is left out, may change this gap.", "An atomic sphere holds only a third to three quarters of a 4d or 5d ion's spin.", "The remaining notes are on the crystal's structure and ground state.", "Pr is calculated as trivalent, with its 4f electrons held in the core, so their moment and levels are left out. Its PAW file is pslibrary's, regenerated with an added f projector that was set by agreement with VASP.", "Pr's filled 4f level can really lie above the anions' bands, and narrow the gap greatly. Pr₂O₃'s measured optical gap is 3.9 eV (quoted by Boust et al., arXiv:2110.00400), while in our test HSE06 gave 5.3 with Pr's 4f shell frozen.", "VASP's runs for spin–orbit coupling didn't start from the ground state's filling of the orbitals, and with a U they may have ended in others.", "The gap in r²SCAN+U may be too narrow, but a U on Mo or W can also open a gap in a crystal that is really a metal.", "The ground state's values with spin–orbit coupling are our DFT code's without it, plus the changes that VASP finds in r²SCAN+U, since our DFT code can't add it with our PAW files that hold 4f electrons in the core.", "The magnetic orders were compared without spin–orbit coupling, which is strong on W, and can change which is lowest.", "r²SCAN+U can choose the wrong magnetic order, or give one to a crystal that really has none.", "A U can give moments to a compound with one d electron that really has none, as it does the metal SrVO₃, and VO₂, whose ions really pair."], "caution": "Some of these results are doubtful; see the notes after them.", "structure": {"cell": {"a": 10.402, "b": 6.114, "c": 6.155, "beta": 125.57}, "sites": [["Ba", "4i", 0.2476, 0, 0.7387], ["Pr", "2a", 0, 0, 0], ["W", "2d", 0, 0.5, 0.5], ["O", "4i", 0.2783, 0, 0.2131], ["O", "8j", 0.036, 0.2668, 0.3072]], "relaxed_in": "r²SCAN+U (U = 3 eV on W)", "starting_structure": "a calculated one from the Alexandria database"}, "values": {"band_gap_eV": 0.89, "gap_type": "indirect", "least_direct_gap_eV": 1.01, "band_gap_with_spin_orbit_eV": null, "sizes_of_the_largest_moments_within_atomic_spheres_μB": {"W": 0.4}}, "ground_state": {"method": "r²SCAN+U", "program": "our DFT code", "energy_above_hull_meV_per_atom": 26, "band_gap_eV": 1.03, "band_gap_with_spin_orbit_eV": 1.01, "magnetic_order_without_4f_moments": "antiferromagnetic"}, "notes_on_the_results": {"notes": ["HSE06 can hold up moments and open a false gap in a compound of a 4d or 5d metal that is really a metal, as many ruthenates and molybdates are.", "HSE06 with spin–orbit coupling isn't set up here for magnets. The change that the coupling makes in VASP's r²SCAN+U would leave a gap of 0.87 eV, but what it does to this partly filled shell there needn't hold in HSE06.", "The remaining notes are on the crystal's structure and ground state.", "The lowest calculated mixture of competing phases rests on the fitted energy of W, with which that metal's compounds are usually off by 0.1 eV for each of its atoms, and seldom by over 0.3. Alloys and other metal-rich compounds of W are left out in r²SCAN+U, and one of them might lower the mixture."]}, "run_times": {"this_property": ["Our DFT code, HSE06 single point with band energies, 2 runs (20 atoms, 24 k-points, bands at 6 k-points, spin-polarised): 5.0 to 9.1 min each on 16 vCPUs (Intel Xeon).", "Our DFT code, PBEsol+U single point, 2 runs (20 atoms, 8 k-points, spin-polarised): 19 to 22 s each on 4 vCPUs (Intel Xeon).", "Our DFT code, PBEsol+U search for the lowest filling of the orbitals (20 atoms, 8 k-points, spin-polarised, light settings): 86 s on 4 vCPUs (Intel Xeon).", "Together these used 3.9 vCPU-hours."]}}